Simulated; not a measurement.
{"material": "amorphous SiO₂/largely crystalline HfO₂ with an oxide layer of 75% Sn and 25% Nb", "family": "dipole layers between amorphous silica and largely crystalline hafnia", "design": {"dopant": "Sn", "codopant": "Nb", "share": 25}, "added_cations_1e14_per_cm2": {"Nb": 1.81, "Sn": 5.44}, "method": "Learned potentials made this structure. NEP89 quenched the two films, and PET-MAD relaxed them, and then, with every mass set to 25 u, melted the middle of the stack at 5000 K, held it at 3200 K for 4.5 ps, cooled it to 1400 K in 9 ps and then to 100 K, and relaxed it. r²SCAN at 500 eV (PAW, Γ point, dipole correction) then relaxed it for up to 12 steps, towards 0.12 eV/Å. Atoms tagged 0 stayed where the potentials put them, and those tagged 2 moved as one body. The undoped stacks' and crystalline oxides' values were calculated beforehand in the DFT code, with the same PAW files. A threshold shift is the vacuum step of a blank, which is the same stack with a layer of HfO₂, less this stack's.", "check_against_measurements": "This method missed its check: for six elements, differences between mean shifts were 0.32 V off, where 0.25 was allowed and predicting no change gives 0.44. That supports a large change's direction, and not its size. The other quantities are unchecked. No measured shift was compared for Nb. No measured shift was compared for Sn.", "limits": "There is no silicon channel, gate metal or fixed charge, and the layer was put at the interface by hand. The potentials have no explicit long-range electrostatics. PET-MAD's energies favour large dipoles more than r²SCAN's do, so it probably exaggerates differences between layers. The slab's free faces can set its gap. The melt's height is fixed by an assumed volume for each oxide, which the added thickness mostly repeats.", "note": "This is one small glass. Its step scatters from glass to glass by 0.6 to 1.2 V, depending on the layer, so only the mean of many is a prediction. A state's shares are as the DFT code divides it among the atoms, and another division would give other shares.", "zero_of_the_shifts": "The blank only adds HfO₂ to HfO₂, which should shift nothing, yet its vacuum step lies 0.26 ± 0.05 V from that of the stack with no layer, for an unknown cause. So the zero of these shifts is unsure by about that much, and those from the blank were mostly more negative than the measured ones. This layer's mean shift is negative from the blank and positive from the stack with no layer, so the calculation doesn't show which way it moves a threshold.", "threshold_shift_of_all_cells_V": {"mean": -0.129, "standard_error": 0.076, "cells": 112, "mean_from_the_stack_with_no_layer": 0.129}, "r2SCAN": {"vacuum_step_hafnia_less_silica_eV": -0.691, "slab_gap_eV": 2.371, "highest_filled_state_shares": {"O": 0.96, "Si": 0.0, "Hf": 0.04, "Sn": 0.0, "Nb": 0.0}, "lowest_empty_state_shares": {"O": 0.55, "Si": 0.03, "Hf": 0.05, "Sn": 0.36, "Nb": 0.01}, "threshold_shift_V": -0.308, "largest_force_left_eV_per_angstrom": 0.065, "dopants": {"Nb": {"effective_coordination_number": 4.19, "oxygen_bond_angstrom": 1.89, "share_of_its_oxygens_on_Si": 0.0, "share_of_its_oxygens_on_Hf": 0.78}, "Sn": {"effective_coordination_number": 4.83, "oxygen_bond_angstrom": 2.022, "share_of_its_oxygens_on_Si": 0.41, "share_of_its_oxygens_on_Hf": 0.56}}, "Si_O_Si_bridges": 43, "oxygens_on_one_Si": 10, "O_O_bonds": 0}, "structure_from_the_learned_potentials": {"cell_angstrom": [10.5, 10.5, 30.0], "elements": "O O Si Si Si Si O Si O O O Si O O O O O O O O Si Si Si Si O O O O O O O Si O O O O O O Si O Si O O O Si Si Si Si O O Si Si Si O O O Si O O O O O O Si Si Si O O O O O O Hf O O O Hf O Hf O O Hf Hf O Hf O O O O Hf O Hf Hf O O O O O O O O O O O O O O O O Hf O O Hf Hf O Hf O O O O Hf Hf Hf O Hf Hf Hf Hf O O O O O O Hf O O O O Hf Hf O O Hf Sn Nb O Sn O Sn O O O O O Sn O O O O O O Sn O O O Nb Sn O", "tags": "0100001111100111010100100100001000100110110110111110111110110001001100001121112222212221222111221122212121111112122221121212122112112221121121211111111111111111111111111", "positions_angstrom": [[1.488, 1.186, 7.205], [3.737, 1.548, 10.115], [5.208, 3.607, 6.549], [2.001, 6.512, 8.77], [0.108, 1.765, 7.899], [2.524, 10.424, 6.979], [7.771, 0.254, 13.689], [8.927, 0.073, 12.547], [3.237, 3.426, 12.022], [3.984, 0.747, 12.598], [2.366, 9.232, 12.055], [10.142, 4.735, 8.199], [2.964, 9.984, 8.498], [10.199, 8.81, 10.15], [4.579, 9.637, 10.577], [0.653, 7.286, 13.268], [0.076, 7.246, 5.405], [10.086, 9.561, 13.125], [6.92, 10.474, 6.417], [7.854, 8.058, 12.947], [5.449, 0.636, 6.751], [6.545, 5.991, 6.69], [4.308, 4.646, 11.962], [3.738, 6.014, 6.414], [5.057, 3.62, 8.165], [6.712, 3.854, 10.132], [7.717, 6.801, 5.935], [5.443, 2.107, 6.072], [2.614, 6.814, 5.581], [1.752, 9.341, 6.047], [2.137, 7.042, 10.275], [5.653, 4.68, 9.228], [9.348, 0.839, 7.39], [1.266, 7.563, 7.774], [7.812, 7.671, 10.349], [9.539, 5.99, 7.379], [3.376, 6.123, 7.999], [4.77, 8.612, 12.973], [9.534, 4.574, 11.121], [9.103, 8.836, 6.52], [3.878, 9.667, 12.051], [0.141, 1.727, 9.538], [10.342, 3.314, 7.419], [9.661, 1.445, 12.111], [6.907, 4.26, 11.682], [9.23, 7.217, 6.334], [3.203, 1.855, 11.618], [7.979, 6.977, 11.781], [4.552, 5.12, 10.4], [9.219, 4.524, 9.529], [0.294, 2.056, 11.137], [4.172, 0.146, 9.376], [4.446, 7.172, 13.883], [8.398, 3.812, 12.038], [9.442, 6.141, 11.63], [2.854, 9.1, 17.833], [10.482, 8.385, 14.265], [7.96, 9.428, 8.614], [1.662, 1.437, 11.678], [8.195, 10.144, 11.162], [6.523, 4.466, 6.123], [3.907, 4.44, 5.986], [3.986, 0.092, 6.232], [8.584, 9.051, 10.039], [1.427, 7.761, 6.157], [8.323, 10.082, 7.188], [5.619, 3.821, 12.529], [3.985, 5.948, 12.92], [5.176, 6.732, 6.224], [1.083, 5.178, 8.81], [6.45, 5.825, 8.341], [5.37, 0.556, 8.371], [7.732, 3.606, 20.586], [8.467, 6.937, 17.545], [7.55, 4.218, 22.772], [5.994, 2.096, 14.801], [9.225, 1.508, 17.989], [9.399, 2.534, 19.822], [7.551, 7.999, 24.151], [0.556, 6.752, 22.57], [4.051, 4.224, 22.782], [5.802, 5.335, 23.056], [4.049, 8.002, 24.157], [9.124, 5.034, 20.996], [5.801, 0.09, 23.064], [0.551, 4.223, 22.782], [9.301, 1.453, 24.544], [7.01, 7.311, 19.83], [2.3, 1.458, 24.552], [4.051, 2.754, 24.175], [5.801, 1.455, 24.542], [0.33, 9.335, 20.083], [7.635, 9.128, 20.52], [2.46, 5.421, 20.893], [2.301, 9.15, 24.588], [2.301, 3.902, 24.595], [9.371, 7.962, 20.487], [5.813, 4.727, 21.002], [9.297, 3.898, 24.593], [0.554, 9.477, 22.772], [4.043, 1.505, 22.589], [5.006, 9.998, 15.313], [2.299, 6.708, 24.535], [7.284, 4.72, 15.537], [7.549, 1.5, 22.586], [7.481, 4.797, 18.984], [5.569, 6.701, 17.25], [7.985, 10.086, 18.696], [2.011, 8.216, 20.262], [7.183, 6.549, 16.04], [4.469, 4.025, 19.048], [4.039, 6.753, 22.571], [1.316, 10.091, 16.856], [0.553, 8.0, 24.156], [5.803, 9.146, 24.583], [2.301, 0.096, 23.069], [7.551, 9.473, 22.765], [1.688, 2.83, 18.43], [4.187, 7.297, 19.582], [4.049, 9.477, 22.772], [4.344, 2.93, 20.818], [0.551, 2.753, 24.176], [5.62, 5.948, 19.28], [9.302, 6.703, 24.524], [0.923, 1.93, 20.386], [9.301, 5.334, 23.056], [2.3, 5.34, 23.06], [5.823, 0.903, 18.76], [5.77, 9.887, 20.823], [5.804, 3.9, 24.594], [2.773, 5.488, 17.833], [2.408, 2.948, 20.993], [5.799, 6.706, 24.522], [0.553, 1.505, 22.589], [7.551, 2.751, 24.172], [1.934, 0.111, 20.861], [0.488, 0.591, 18.814], [9.3, 9.143, 24.581], [5.215, 9.515, 18.34], [8.966, 6.288, 19.449], [9.302, 0.09, 23.065], [7.228, 1.882, 17.645], [7.549, 6.747, 22.568], [3.77, 9.42, 19.917], [8.898, 8.87, 17.062], [3.132, 3.617, 17.639], [9.252, 7.869, 15.221], [7.439, 2.831, 15.861], [9.722, 0.119, 16.544], [4.264, 1.487, 15.538], [0.347, 3.679, 11.369], [1.051, 8.952, 15.317], [9.304, 2.78, 16.479], [0.108, 8.692, 18.148], [7.063, 8.768, 16.136], [0.937, 8.034, 11.472], [0.404, 6.049, 19.068], [9.303, 10.426, 20.985], [6.831, 5.871, 11.898], [4.061, 1.035, 19.817], [3.392, 3.389, 15.811], [2.472, 0.787, 15.868], [6.652, 9.195, 14.182], [6.29, 2.189, 20.291], [4.602, 1.884, 17.477], [5.981, 7.116, 14.45], [2.177, 6.41, 19.467], [4.498, 8.503, 16.728], [3.576, 7.505, 15.19]]}, "structure_after_r2SCAN": {"cell_angstrom": [10.5, 10.5, 30.0], "elements": "O O Si Si Si Si O Si O O O Si O O O O O O O O Si Si Si Si O O O O O O O Si O O O O O O Si O Si O O O Si Si Si Si O O Si Si Si O O O Si O O O O O O Si Si Si O O O O O O Hf O O O Hf O Hf O O Hf Hf O Hf O O O O Hf O Hf Hf O O O O O O O O O O O O O O O O Hf O O Hf Hf O Hf O O O O Hf Hf Hf O Hf Hf Hf Hf O O O O O O Hf O O O O Hf Hf O O Hf Sn Nb O Sn O Sn O O O O O Sn O O O O O O Sn O O O Nb Sn O", "tags": "0100001111100111010100100100001000100110110110111110111110110001001100001121112222212221222111221122212121111112122221121212122112112221121121211111111111111111111111111", "positions_angstrom": [[1.488, 1.186, 7.205], [3.783, 1.534, 10.137], [5.208, 3.607, 6.549], [2.001, 6.512, 8.77], [0.108, 1.765, 7.899], [2.524, 10.424, 6.979], [8.111, 0.053, 13.784], [9.128, -0.086, 12.526], [3.271, 3.357, 12.048], [4.083, 0.683, 12.617], [2.452, 9.252, 12.003], [10.142, 4.735, 8.199], [2.964, 9.984, 8.498], [10.269, 8.802, 10.028], [4.646, 9.623, 10.543], [0.881, 7.058, 13.027], [0.076, 7.246, 5.405], [10.306, 9.319, 12.947], [6.92, 10.474, 6.417], [7.987, 7.975, 12.831], [5.449, 0.636, 6.751], [6.545, 5.991, 6.69], [4.34, 4.568, 11.947], [3.738, 6.014, 6.414], [5.057, 3.62, 8.165], [6.725, 3.81, 10.076], [7.717, 6.801, 5.935], [5.443, 2.107, 6.072], [2.614, 6.814, 5.581], [1.752, 9.341, 6.047], [2.222, 7.054, 10.243], [5.653, 4.68, 9.228], [9.348, 0.839, 7.39], [1.266, 7.563, 7.774], [7.923, 7.593, 10.258], [9.539, 5.99, 7.379], [3.376, 6.123, 7.999], [4.852, 8.494, 12.897], [9.574, 4.481, 11.107], [9.103, 8.836, 6.52], [3.984, 9.594, 12.029], [0.17, 1.685, 9.534], [10.342, 3.314, 7.419], [9.787, 1.327, 12.13], [6.944, 4.18, 11.628], [9.23, 7.217, 6.334], [3.266, 1.793, 11.65], [8.057, 6.877, 11.68], [4.551, 5.07, 10.394], [9.236, 4.47, 9.521], [0.369, 1.986, 11.13], [4.172, 0.146, 9.376], [4.621, 7.056, 13.801], [8.426, 3.698, 11.989], [9.488, 6.035, 11.604], [3.24, 8.867, 17.662], [10.731, 8.085, 14.094], [7.96, 9.428, 8.614], [1.732, 1.361, 11.668], [8.297, 10.051, 11.177], [6.523, 4.466, 6.123], [3.907, 4.44, 5.986], [3.986, 0.092, 6.232], [8.647, 9.006, 9.993], [1.427, 7.761, 6.157], [8.323, 10.082, 7.188], [5.664, 3.755, 12.483], [4.043, 5.864, 12.882], [5.176, 6.732, 6.224], [1.083, 5.178, 8.81], [6.45, 5.825, 8.341], [5.37, 0.556, 8.371], [8.134, 3.24, 20.291], [8.826, 6.568, 17.268], [7.98, 3.817, 22.466], [6.246, 1.85, 14.467], [9.608, 1.202, 17.634], [9.779, 2.176, 19.484], [7.981, 7.598, 23.844], [0.985, 6.351, 22.263], [4.48, 3.822, 22.475], [6.231, 4.933, 22.749], [4.479, 7.601, 23.85], [9.555, 4.643, 20.681], [6.231, -0.311, 22.757], [0.981, 3.822, 22.475], [9.73, 1.052, 24.237], [7.392, 6.96, 19.551], [2.73, 1.057, 24.245], [4.48, 2.353, 23.868], [6.231, 1.054, 24.235], [0.742, 8.953, 19.807], [8.024, 8.775, 20.239], [2.901, 5.016, 20.578], [2.731, 8.749, 24.281], [2.73, 3.501, 24.288], [9.757, 7.604, 20.195], [6.234, 4.348, 20.704], [9.727, 3.497, 24.286], [0.983, 9.076, 22.465], [4.473, 1.104, 22.282], [5.328, 9.751, 15.23], [2.729, 6.306, 24.228], [7.649, 4.395, 15.217], [7.979, 1.099, 22.28], [7.871, 4.435, 18.692], [5.98, 6.31, 16.988], [8.359, 9.774, 18.434], [2.42, 7.834, 20.037], [7.563, 6.23, 15.725], [4.839, 3.664, 18.758], [4.468, 6.352, 22.264], [1.685, 9.762, 16.629], [0.982, 7.599, 23.85], [6.233, 8.745, 24.276], [2.731, -0.305, 22.762], [7.981, 9.072, 22.458], [2.039, 2.523, 18.146], [4.568, 6.954, 19.216], [4.479, 9.076, 22.465], [4.736, 2.559, 20.521], [0.98, 2.352, 23.869], [6.018, 5.575, 19.004], [9.732, 6.302, 24.217], [1.304, 1.557, 20.081], [9.73, 4.933, 22.749], [2.73, 4.939, 22.754], [6.199, 0.592, 18.406], [6.181, 9.544, 20.593], [6.234, 3.499, 24.287], [3.175, 5.184, 17.543], [2.807, 2.541, 20.698], [6.229, 6.305, 24.215], [0.982, 1.104, 22.282], [7.98, 2.35, 23.865], [2.361, -0.26, 20.548], [0.885, 0.241, 18.498], [9.729, 8.742, 24.275], [5.649, 9.159, 18.166], [9.365, 5.925, 19.167], [9.732, -0.311, 22.758], [7.605, 1.496, 17.221], [7.979, 6.345, 22.261], [4.16, 9.103, 19.712], [9.231, 8.534, 16.878], [3.482, 3.313, 17.354], [9.484, 7.543, 14.982], [7.797, 2.47, 15.451], [10.076, -0.248, 16.277], [4.526, 1.229, 15.225], [0.393, 3.602, 11.361], [1.333, 8.605, 15.108], [9.664, 2.426, 16.073], [0.478, 8.325, 17.883], [7.37, 8.455, 16.013], [1.025, 8.096, 11.372], [0.802, 5.723, 18.763], [9.744, 10.066, 20.683], [6.89, 5.797, 11.806], [4.472, 0.686, 19.521], [3.659, 3.087, 15.512], [2.77, 0.455, 15.569], [6.888, 9.025, 14.149], [6.706, 1.836, 19.925], [4.936, 1.584, 17.164], [6.179, 6.935, 14.293], [2.576, 6.059, 19.198], [4.896, 8.136, 16.645], [3.827, 7.308, 15.17]]}, "run_times": ["melt and quench of 2 cells with the learned potential PET-MAD, 64 runs (169 atoms): 3,264 to 5,570 s each on 4 vCPUs (AMD EPYC, Intel Xeon).", "r²SCAN relaxation, 126 runs (169 atoms): 157 to 1,310 s each on 16 vCPUs (AMD EPYC, Intel Xeon).", "HSE06 single point, 3 runs (169 atoms): 434 to 859 s each on 16 vCPUs (AMD EPYC, Intel Xeon)."]}